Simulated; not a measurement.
{"formula": "C4H7O2N", "space_group": "P2_1", "property": "effective masses", "method": {"name": "r²SCAN+rVV10 without spin–orbit coupling or phonons, as the bare bands' conductivity masses, averaged over each edge's carriers at 300 K", "program": "The DFT code and BoltzTraP2 26.3.1"}, "notes": ["A carrier's mass is the harmonic mean over directions.", "The distance to the next band is the least at one k-point, among the states within 0.1 eV of the edge.", "Coordinates of k are in the reciprocal axes of the conventional cell.", "The remaining notes are on the crystal's structure and ground state.", "In a crystal of molecules, the gap in r²SCAN+rVV10 was typically 35 to 45% narrower than by G₀W₀ in our tests."], "caution": "Some of these results are doubtful; see the notes after them.", "values": {"electron_mass_mₑ": 1.8, "electron_masses_by_direction_mₑ": {"at 4° from c": 1.1, "along b": 1.6, "at 4° from the normal to the bc plane": 6.2}, "electron_density_of_states_mass_mₑ": 2.0, "effective_density_of_conduction_states_at_300_K_per_cm3": 7.2e+19, "conduction_bottom_at": "zone-boundary point k = (0.5, 0, −0.5)", "distance_to_the_next_conduction_band_eV": 0.44, "hole_mass_mₑ": 6.5, "hole_masses_by_direction_mₑ": {"at 8° from c": 3.5, "at 8° from the normal to the bc plane": 8.4, "along b": 17}, "hole_density_of_states_mass_mₑ": 7.6, "effective_density_of_valence_states_at_300_K_per_cm3": 5.2e+20, "valence_top_at": "zone-boundary point k = (0.5, 0, −0.5)", "distance_to_the_next_valence_band_eV": 0.0}, "structure": {"cell": {"a": 5.675, "b": 7.005, "c": 6.438, "beta": 117.05}, "sites": [["C", "2a", 0.1578, 0.0244, 0.2355], ["C", "2a", 0.1152, 0.3807, 0.6701], ["C", "2a", 0.1412, 0.5415, 0.8432], ["C", "2a", 0.3301, 0.5, 0.096], ["H", "2a", 0.1514, 0.4191, 0.5231], ["H", "2a", 0.2025, 0.679, 0.8038], ["H", "2a", 0.2779, 0.1466, 0.3287], ["H", "2a", 0.2281, 0.736, 0.3577], ["H", "2a", 0.2133, 0.9759, 0.1028], ["H", "2a", 0.2168, 0.2484, 0.7511], ["H", "2a", 0.2959, 0.8992, 0.581], ["O", "2a", 0.2542, 0.527, 0.2497], ["O", "2a", 0.4428, 0.9426, 0.8638], ["N", "2a", 0.1776, 0.8669, 0.4029]], "relaxed_in": "r²SCAN+rVV10", "starting_structure": "a measured one from the Crystallography Open Database"}, "ground_state": {"method": "r²SCAN+rVV10", "program": "dft", "energy_above_hull_meV_per_atom": 192, "magnetic_order": "none"}, "notes_on_the_results": {"notes": ["The remaining notes are on the crystal's structure and ground state.", "Its volume ends 7% smaller and its cell's b ends 11% shorter than in the measured structure from which it began. The calculation leaves out thermal and zero-point expansion."], "on_the_method": {"known_error": "We have no test on crystals of molecules or on bands as narrow as its holes', whose masses depend strongly on the functional, and whose real carriers often hop as small polarons."}}, "run_times": {"this_property": ["r²SCAN+rVV10 single point with band energies, 5 runs (28 atoms, 48 k-points): from 10 s (bands at 69 k-points) to 22 s (bands at 320 k-points) on 16 vCPUs (AMD EPYC), summing to 76 s.", "BoltzTraP2, band interpolation and Boltzmann transport (28 atoms, 6 bands, 513 irreducible k-points): 7 s on 4 vCPUs (AMD EPYC).", "Together these used 21 vCPU-minutes."]}}